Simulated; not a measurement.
{"formula": "LaSbOSe2", "space_group": "P4/nmm", "property": "relaxed structure and formation energy", "method": {"name": "r²SCAN+rVV10", "program": "dft", "known_error": "On layered crystals in our tests, it missed measured formation enthalpies by 0.08 eV per atom and volumes by 1.9% on average. Its competing phases and elements may have used any of our builds. Put on one zero, their energies agreed within 0.13 meV per atom in nine of ten, but about one magnetic run in fifty ended in another state."}, "notes": ["A learned potential took the relaxation's first steps, and DFT finished it. No distortion of lower symmetry was looked for, except any that an order of spins or orbitals brings, so the crystal may be unstable against one.", "The values with spin–orbit coupling rest on a further run, with no atom moved. All the others leave it out.", "The hull is built from a list of measured and predicted phases of these elements, in the same method. Most of those were relaxed by a learned potential and then loosely by DFT, which in a few left the potential's cell as it was.", "A label such as Se1 counts that element's sites, in the structure's order.", "The formation energy is relative to double hcp La, rhombohedral Sb, O₂ molecules and trigonal Se.", "Our list of phases has no other structure of this formula, so none was compared.", "Its two gaps alone don't show whether spin–orbit coupling has inverted the bands."], "caution": "Some of these results are doubtful; see the notes after them.", "structure": {"origin_choice": 2, "cell": {"a": 4.074, "c": 14.41}, "sites": [["La", "2c", 0.25, 0.25, 0.0857], ["Sb", "2c", 0.25, 0.25, 0.632], ["O", "2a", 0.75, 0.25, 0], ["Se", "2c", 0.25, 0.25, 0.3903], ["Se", "2c", 0.25, 0.25, 0.8077]], "relaxed_in": "r²SCAN+rVV10", "before_relaxation": {"source": "a calculated one, made by putting other elements into a structure from the Materials Project or the Crystallography Open Database and relaxing it with the learned potential PET-OMat", "space_group": "P4/nmm", "origin_choice": 2, "cell": {"a": 4.092, "c": 14.757}, "sites": [["La", "2c", 0.25, 0.25, 0.0839], ["Sb", "2c", 0.25, 0.25, 0.635], ["O", "2a", 0.75, 0.25, 0], ["Se", "2c", 0.25, 0.25, 0.3914], ["Se", "2c", 0.25, 0.25, 0.809]]}}, "values": {"formation_energy_eV_per_atom": -1.878, "energy_above_hull_meV_per_atom": 0, "cohesive_energy_eV_per_atom": 4.93, "band_gap_eV": 0.0, "states_at_fermi_level_per_eV_per_atom": 0.005, "unenhanced_sommerfeld_coefficient_mJ_per_K2_per_mol_of_atoms": 0.011, "density_g_per_cm3": 6.04, "volume_Å3_per_atom": 23.92, "magnetic_order": "none", "formation_energy_with_spin_orbit_eV_per_atom": -1.875, "band_gap_with_spin_orbit_eV": 0.05, "dimensions_of_bonding": 2, "is_polar": false, "nearest_neighbours_Å": {"La–O": 2.38, "Sb–Se": 2.53}, "neighbours": {"La": "4 O at 2.38 Å and 4 Se at 3.26 Å [1 more Se at 4.01 Å]", "Sb": "6 Se (1 at 2.53, 4 at 2.90 and 1 at 3.48 Å) [SbSe₅ square pyramid]", "O": "4 La at 2.38 Å", "Se1": "5 Sb (4 at 2.90 and 1 at 3.48 Å)", "Se2": "1 Sb at 2.53 Å and 4 La at 3.26 Å"}, "shortest_distances_of_other_pairs_Å": {"La–La": 3.8}, "lowest_mixture_of_other_formulas": [{"formula": "La4O4Se3", "space_group": "Amm2", "share_of_atoms": 0.55, "formation_energy_eV_per_atom": -3.163, "structure_is_from": "the Materials Project"}, {"formula": "Sb2Se3", "space_group": "Pnma", "share_of_atoms": 0.417, "formation_energy_eV_per_atom": -0.289, "structure_is_from": "the Materials Project"}, {"formula": "Sb", "share_of_atoms": 0.033}], "energy_above_that_mixture_meV_per_atom": -18}, "measured": ["Measured: band gap 1.0 eV (powder, diffuse reflectance)."], "notes_on_the_results": {"notes": ["The states at the Fermi level are averaged over about 0.1 eV. The mesh of k-points doesn't resolve so few, so they and the Sommerfeld coefficient are only rough.", "Through its 4 O and 4 Se, La shares faces with 4 La, edges with 4 La, and corners with 4 La and 4 Sb. Through its 6 Se, Sb shares edges with 8 Sb, and corners with 4 La and 4 Sb (Sb–Se–Sb 167°).", "The strongest bonds, judged by their lengths, form layers, and the shortest contact between those is Sb–Se at 3.48 Å.", "The relaxed crystal is itself among the listed phases, one from Alexandria.", "No moments survive from a start with parallel spins.", "Any gap is under 0.05 eV, as the valence and conduction bands touch or nearly do. They are at most 0.04 eV apart.", "Its bands, in r²SCAN+rVV10, touch or overlap only slightly, and that functional can close a real gap."]}, "run_times": {"relaxation_and_ground_state": ["r²SCAN+rVV10 single point, 4 runs (10 atoms): from 5 s (50 k-points, light settings) to 19 s (36 k-points, spin-polarised) on 4 vCPUs, summing to 48 s.", "r²SCAN+rVV10 relaxation, 2 runs (10 atoms): 16 s (243 k-points, 5 steps) and 17 s (72 k-points, 7 steps) on 4 vCPUs.", "r²SCAN+rVV10 single point with band energies, 5 runs (10 atoms, 128 k-points): from 13 s (bands at 45 k-points) to 76 s (bands at 316 k-points) on 4 vCPUs, summing to 2.6 min.", "r²SCAN+rVV10 single point with density of states (10 atoms, 98 k-points, 784-point k-mesh for the density of states): 14 s on 4 vCPUs (Intel Xeon 6975P-C).", "r²SCAN+rVV10+SOC single point with density of states (10 atoms, 98 k-points, 784-point k-mesh for the density of states): 27 s on 16 vCPUs (AMD EPYC).", "r²SCAN+rVV10+SOC single point with band energies (10 atoms, 98 k-points, bands at 12 k-points): 72 s on 4 vCPUs (Intel Xeon Platinum 8488C).", "r²SCAN+rVV10+SOC single point with band energies (10 atoms, 98 k-points, with a search for the band edges over many further k-points): 4 s on one H100 GPU.", "Together these used 29 vCPU-minutes and 4 s of an H100."]}}